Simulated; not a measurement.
{"fragment": "Mo(HBr)(NH)Br", "formula": "MoH2NBr2", "face": "β-Mo₂N(001)", "about": "Part of a network of reactions for the thermal atomic layer deposition of Mo2N on itself. The slab was cut from the crystal at rev-vdW-DF2's lattice (a = 4.244, c = 7.987 Å), and is 10.3 Å thick, with its lowest 67% of atoms held and Mo and N outermost. In rev-vdW-DF2 it had the lowest surface energy of 12 endings with the film's own formula, of 8 low-index faces that aren't polar, each in its smallest cell. In rev-vdW-DF2's tests of this slab with Cl, CO and an adatom, a finer k-mesh than the energies' moved an energy of adsorption by up to 0.03 eV (1.3%), a wider cell (where the site was the same) by 0.01 eV (0.4%), and more held layers by 0.01 eV (0.6%), where the percentages are of those energies' mean size. In rev-vdW-DF2 3.5% of the bulk crystal's phonon modes are imaginary, down to 125i cm⁻¹, so it may distort, though this slab didn't. By that functional's static energies this ending would take up more N wherever the film is stable, so a lone fragment here binds to a face that would probably be partly covered. Vibrations are taken on a rigid slab, so by the reduced mass the stretch of a bond to one of its N, other than H's, can be a quarter or more too low. The film is taken to be this form of the crystal, though it may grow in another, or be amorphous.", "method": "Plane-wave PAW DFT. rev-vdW-DF2 made the structures and vibrations, from starts that learned potentials proposed, and r²SCAN+rVV10, optB88-vdW and RPBE are single points on those structures. optB88-vdW is close kin to rev-vdW-DF2, so their agreement shows little, and RPBE has no dispersion, so it binds large fragments too weakly. A star marks what is adsorbed. Each fragment is alone in its cell on a clean face, where a film that grows is crowded and rough. Energies are electronic, with no zero-point energy unless they say so. The slab is Mo72N36, with its lowest 72 atoms held, in a cell of 1.08 nm² by 27.5 Å, with a dipole correction. Its k-mesh is 2×2 shifted for structures and 3×3 shifted for energies, which are extrapolated from a Gaussian smearing of 0.2 eV. Each energy had a search for lower electronic states. rev-vdW-DF2's also tested for a magnet, and the other methods have spin only where it found one. Free molecules and solids were relaxed in rev-vdW-DF2 too, in cells and meshes of their own, and each method has one cutoff for them and the slab. Atoms count as bonded within 1.22 times the sum of their covalent radii plus 0.1 Å, and hollows of different stacking aren't told apart. Wavenumbers are with the slab held still, so by the reduced mass the stretch of a bond to one of its atoms is too low, by up to about half where that atom is much the lighter.", "search": "The learned potential PET-MAD relaxed 112 starts, which were made by docking it at random sites. It then tried 64 changes to the lowest. Another learned potential relaxed 144 more starts. DFT relaxed 5 of the proposed structures.", "known_errors": ["Against 9 binding energies of H, O and small molecules on Ru, Rh and Ir, derived from measurements, the mean absolute error was 0.33 eV (29% of the mean size) in rev-vdW-DF2, 0.49 (43%) in r²SCAN+rVV10, 0.33 (29%) in optB88-vdW and 0.29 (25%) in RPBE. In rev-vdW-DF2, all of them were too strong. RPBE's error is mostly that of NH₃ and two alkanes, which it binds too weakly or not at all. In rev-vdW-DF2, 7 differences between them of over 0.2 eV (0.61 on average) were 25% off, and 100% had the right sign. So rev-vdW-DF2 missed our pass mark (0.2 eV and 25%, with differences under 50% off and 85% right in sign). Trends between faces are barely tested. No measured case had a halogen, a precursor or a large ligand, or was on Mo or a compound.", "In all 26 whole reactions that were checked against tabulated enthalpies (of metal halides, carbonyls and RuO₄), all four methods put the way from the gaseous precursor to the film too far uphill, by a mean 1.6 to 1.9 eV a molecule (47% to 57% of the mean size). Their spread doesn't show this error, and how it's shared among the steps is unknown.", "A random 75 early fragments were searched again, about three times as hard and from another seed. In rev-vdW-DF2 that found a state over 0.1 eV lower (3% of a mean formation energy) in 6 of them, by at most 0.8 eV. The larger ones among them had had about 50 to 65 starts on PET-MAD, where later ones have 112."], "first_starts_that_became_something_else_on_PET-MAD": {"Mo(NH)Br2* + H*": 50, "Mo(NH)Br* + Br* + H*": 36, "Mo(NH)Br* + HBr*": 9, "MoH(NH)Br2*": 3, "others": 5}, "formation_energy_eV": {"reaction": "Mo(solid) + 2 HBr(g) + NH3(g) → Mo(HBr)(NH)Br* + 1.5 H2(g)", "rev-vdW-DF2": -2.18, "r²SCAN+rVV10": -2.38, "optB88-vdW": -2.37, "RPBE": -0.89, "range": "1.49 eV, 76% of their mean size (0.20 eV without RPBE)", "signs": "agree"}, "in_rev-vdW-DF2": {"bonded": "Mo to 4 Mo; Br to 1 Mo; N to 1 Mo", "bonds_to_the_slab_Å": {"Mo1–Mo(s)": [2.62, 2.76, 2.79, 2.92], "Br4–Mo(s)": [2.65], "N5–Mo(s)": [2.02]}, "own_bonds_Å": {"Mo1–Br2": 2.81, "Br2–H3": 1.44, "Mo1–Br4": 2.57, "Mo1–N5": 1.88, "N5–H6": 1.02}, "bader_charge_e": -0.57, "bader_charges_e": {"Mo1": 0.71, "Br2": -0.09, "H3": 0.14, "Br4": -0.54, "N5": -1.15, "H6": 0.36}, "work_function_eV": {"clean": 4.15, "with_it": 3.42}, "d_band_centre_of_the_bonded_atoms_when_clean_eV": -0.3, "largest_move_of_a_slab_atom_Å": 0.17, "wavenumbers_cm-1": "13 46 63 73 100 117 137 145 181 225 235 342 422 500 691 743 2429 3404", "poses_and_their_eV_above_it_on_the_structures_mesh": [["Mo to 4 Mo; Br to 1 Mo; N to 1 Mo", 0.0], ["Mo to 4 Mo; Br to 1 Mo; N to 1 Mo", 0.11], ["Mo to 3 Mo and 1 N; Br to 1 Mo; N to 2 Mo", 0.36], ["Mo to 3 Mo and 1 N; Br to 1 Mo; N to 2 Mo", 0.54]], "structure_Å": "Mo1 0.00 0.00 1.61; Br2 0.15 -0.73 4.32; H3 0.93 0.33 4.91; Br4 1.67 1.81 2.34; N5 -1.38 -1.27 1.74; H6 -1.98 -1.71 2.45; Mo(s) -1.52 -1.39 -0.27; Mo(s) 1.51 1.62 -0.29; Mo(s) -1.41 1.51 -0.21; Mo(s) 1.38 -1.30 -0.19"}, "doubts": ["Some of these results are doubtful; see the notes after them."], "notes_on_the_results": {"doubts": ["It had the program's warning on its electronic state: density in vacuum."]}, "run_times": ["a search for a fragment's poses with the learned potential PET-MAD (114 atoms): 711 s on 16 vCPUs (Intel Xeon).", "relaxations with a learned potential, and not DFT (114 atoms): 29 s on one shared H100.", "rev-vdW-DF2 relaxation of a slab, 6 runs (108 to 114 atoms): 56 to 1,109 s each on 16 vCPUs (AMD EPYC, Intel Xeon).", "rev-vdW-DF2 single point on a slab, with a search for lower electronic states, 3 runs (108 to 114 atoms): 31 to 1,487 s each on 16 vCPUs (AMD EPYC, Intel Xeon).", "r²SCAN+rVV10 single point on a slab, with a search for lower electronic states, 2 runs (108 to 114 atoms): 227 to 511 s each on 16 vCPUs (AMD EPYC, Intel Xeon).", "optB88-vdW single point on a slab, with a search for lower electronic states, 2 runs (108 to 114 atoms): 95 to 280 s each on 16 vCPUs (Intel Xeon).", "RPBE single point on a slab, with a search for lower electronic states, 2 runs (108 to 114 atoms): 122 to 192 s each on 16 vCPUs (Intel Xeon).", "rev-vdW-DF2 force constants of an adsorbate by finite differences in the DFT code (114 atoms): 1,114 s on 16 vCPUs (AMD EPYC)."]}